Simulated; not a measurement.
{"formula": "Rb2Ni3InF12", "space_group": "R-3m", "property": "electric field gradients and quadrupole couplings", "method": {"name": "r²SCAN+U (U = 2.4 eV on Ni)", "program": "our DFT code", "known_error": "In our tests on 74 crystals, none a known magnet or with a U, 83 quadrupole couplings lay typically 10% from the measured ones, but small ones can be far off, and in four salts with nearly degenerate d orbitals Fe's Mössbauer splittings were mostly 1.6 to 3 times too large."}, "notes": ["The gradients are for atoms at rest. Vzz is the tensor's principal value of largest size. A coupling is the size of eQVzz/h, for the isotope's tabulated quadrupole moment Q (Stone, IAEA, INDC(NDS)-0833, 2021). A site's number counts its element's sites in the structure's order.", "Spin–orbit coupling is left out, which can move the gradients at and beside In. In our tests it moved some heavy elements' by next to nothing, and Bi's in Bi₂Se₃ by over half.", "The gradient at Ni is less sure than the known error says. In our repeats of gradients over 0.3 × 10²¹ V/m² that passed our other checks, our DFT code's and VASP's sizes differed by over a quarter at 17 of 48 sites of Ni and 12 of 44 of Ir, against 4% of all others.", "The gradients are those of the magnetic state, whose order, uneven filling of the orbitals or slight distortion can give a site a gradient or an asymmetry that the structure's symmetry forbids. Where it makes a site's atoms differ, the largest is given. An NQR line leaves out the hyperfine field of that order, which would split it.", "The remaining notes are on the crystal's structure and ground state.", "r²SCAN+U can choose the wrong magnetic order, or give one to a crystal that really has none."], "caution": "Some of these results are doubtful; see the notes after them.", "structure": {"cell": {"a": 7.188, "c": 18.391}, "sites": [["Rb", "6c", 0, 0, 0.3868], ["Ni", "9d", 0.5, 0, 0.5], ["In", "3a", 0, 0, 0], ["F", "18h", 0.1305, 0.8695, 0.1814], ["F", "18h", 0.1424, 0.8576, 0.9412]], "relaxed_in": "r²SCAN+U (U = 2.4 eV on Ni)", "starting_structure": "a calculated one from the Alexandria database"}, "values": {"sites": {"Rb": {"Vzz_1e21_V_per_m2": -0.25, "asymmetry": 0.0, "isotope": "87Rb", "quadrupole_coupling_size_MHz": 0.806, "highest_NQR_line_MHz": 0.403}, "Ni": {"Vzz_1e21_V_per_m2": -2.03, "asymmetry": 0.21, "isotope": "61Ni", "quadrupole_coupling_size_MHz": 7.95, "highest_NQR_line_MHz": 4.0}, "In": {"Vzz_1e21_V_per_m2": 4.9, "asymmetry": 0.0, "Vzz_axis": "along c", "isotope": "115In", "quadrupole_coupling_size_MHz": 91.5, "highest_NQR_line_MHz": 15.2}, "F1": {"Vzz_1e21_V_per_m2": 14.4, "asymmetry": 0.3}, "F2": {"Vzz_1e21_V_per_m2": 8.32, "asymmetry": 0.59}}}, "ground_state": {"method": "r²SCAN+U", "program": "our DFT code", "energy_above_hull_meV_per_atom": 18, "magnetic_order": "ferromagnetic", "kind_of_order_is_decided_in_this_method": false}, "notes_on_the_results": {"notes": ["By Löwdin's projections, In's p orbital along the axis of Vzz holds 0.33 electrons, and the two across it 0.34 each on average. These counts move charge from anions to cations, so they compare only between sites with like neighbours, and to about 0.03 electron. In our tests an imbalance of under 0.2 electron followed the gradient poorly.", "At Rb, Ni, F1 and F2, a coarser mesh of k-points may change the gradient by up to a quarter, or by 0.04 × 10²¹ V/m² where it is small.", "The remaining notes are on the crystal's structure and ground state.", "The magnetic order is undecided, since the lowest states are too close to rank with confidence.", "The electrons with a U may settle in several states, and this is the lowest that a search found in this cell.", "The crystal comes out as a metal with its U, which suits insulators: a U favours moments, and an order of charges or orbitals that would open a gap can be missed."]}, "run_times": {"this_property": ["Our DFT code, r²SCAN+U single point with electric field gradients, 2 runs (18 atoms, spin-polarised): 64 s (7×7×7 k-mesh) and 1.9 min (9×9×9 k-mesh) on 16 vCPUs (Intel Xeon).", "Our DFT code, r²SCAN+U single point (18 atoms, 162 k-points, spin-polarised): 34 s on 16 vCPUs (Intel Xeon).", "Together these used 57 vCPU-minutes."]}}